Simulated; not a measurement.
{"formula": "Ag2CdSnS4", "space_group": "Pc", "property": "point defect", "of": {"defect": "F on S's site", "site": ["S", "2a", 0.1353, 0.3306, 0.2552]}, "method": {"name": "HSE06 supercell at one k-point, with the atoms held where r²SCAN+rVV10 left them after a search in PBEsol, and corrected for its size", "program": "VASP 6.6.1, with our DFT code for the band gap and the permittivities, and pydefect 0.10.1 for the correction"}, "notes": ["Charges from +1 to −1 were calculated, in a supercell of 48 atoms whose images lie 9.7 Å apart. There, at one mean-value k-point, away from Γ, VASP relaxed 13 defect structures with PBEsol, and then, with r²SCAN+rVV10, the best at each charge that the defect held. A relaxation stops, often at its first step in the second functional, once it is predicted to gain under 4 meV more in the first or 8 meV in the second, and that gain is counted. One that runs out of steps may have up to 50 meV left. The size correction (after Kumagai and Oba) uses a static permittivity of 9.1 to 9.5 by axis. Of three sites it is on the one that is lowest at a charge of +1, by 0.04 and 0.10 eV in PBEsol. Its other charges were started only there, and on another site its levels may differ. Of the four sites that S has, only three were calculated.", "Only the nearest neighbours are listed, so longer bonds may be left out.", "The remaining notes are on the crystal's structure and ground state.", "r²SCAN+rVV10 puts Cu's and Ag's filled d levels too high, so such a compound's gap is typically 0.6 to 1.1 eV too narrow, and can close."], "values": {"host_band_gap_eV": 1.58, "stable_charges": [1, -1], "transition_levels": [{"charges": "+1/-1", "above_valence_band_eV": 1.41, "below_conduction_band_eV": 0.17}]}, "structure": {"cell": {"a": 6.73, "b": 7.037, "c": 10.608, "beta": 129.5}, "sites": [["Ag", "2a", 0, 0.1566, 0], ["Ag", "2a", 0.2629, 0.3293, 0.7515], ["Cd", "2a", 0.7474, 0.324, 0.2448], ["Sn", "2a", 0.4981, 0.1742, 0.4981], ["S", "2a", 0.1353, 0.3306, 0.2552], ["S", "2a", 0.3736, 0.1474, 0.9961], ["S", "2a", 0.6271, 0.3324, 0.7421], ["S", "2a", 0.8579, 0.1781, 0.5]], "relaxed_in": "r²SCAN+rVV10", "starting_structure": "a calculated one from the Open Quantum Materials Database"}, "ground_state": {"method": "r²SCAN+rVV10", "program": "our DFT code", "energy_above_hull_meV_per_atom": 6, "magnetic_order": "none"}, "notes_on_the_results": {"notes": ["VASP then ran HSE06 on four of the defect's structures and on the perfect cell, with the atoms held. Those are the states that were stable in r²SCAN or might become so, and the hybrid hasn't tested any other charge. The valence-band top is the perfect cell's highest level, moved by r²SCAN's step from its k-point to the true top, and the gap of 1.6 eV is HSE06's by our DFT code. These values leave out spin–orbit coupling, which narrows the ground state's gap by 0.02 eV.", "As the Fermi level rises through the gap, the defect's charge goes from +1 to −1. (+1/−1) lies 1.41 eV above the valence-band top and 0.17 eV below the conduction-band bottom. It takes more than one electron at once (negative U), and there the charge 0 lies 0.15 eV higher by a hydrogen-like estimate.", "Counting from the valence-band top, the study from r²SCAN+rVV10's energies, in the same gap, has (+1/−1) at 1.19 eV.", "At a charge of +1, it has 1 Sn at 2.03 Å and 1 Cd at 2.37 Å, where S had 1 Sn at 2.41 Å, 1 Cd at 2.54 Å and 2 Ag at 2.55 Å (of which 2 Ag are now 3.56 to 3.62 Å away), and lies 0.7 Å off the site. At a charge of −1, it has 1 Cd at 2.17 Å and 2 Ag at 2.36 to 2.41 Å, where S had 1 Sn at 2.41 Å, 1 Cd at 2.54 Å and 2 Ag at 2.55 Å (of which 1 Sn is now 3.13 Å away), and lies 1.2 Å off the site."], "on_the_method": {"known_error": "Twenty donors' levels were 0.13 eV from measured ones on average, but the eight deeper than 0.1 eV were 0.3 off and the worst 1.2."}}, "run_times": {"this_property": ["Our DFT code, r²SCAN single point (16 atoms, 36 k-points): 19 s on 4 vCPUs (AMD EPYC).", "Our DFT code, r²SCAN single point (16 atoms, 96 k-points): 12 s on 16 vCPUs (AMD EPYC).", "Our DFT code, r²SCAN single point with band energies (16 atoms, 72 k-points, bands at 127 k-points): 30 s on 16 vCPUs (AMD EPYC).", "Our DFT code, r²SCAN single point with band energies, 2 runs (16 atoms): 30 s (54 k-points, bands at 4 k-points) and 36 s (72 k-points, bands at 5 k-points) on 4 vCPUs (AMD EPYC).", "Our DFT code, HSE06 single point (16 atoms, 54 k-points): 2.7 min on 32 vCPUs (AMD EPYC).", "Our DFT code, r²SCAN DFPT Γ-point phonons, permittivity and Born charges with their ground state (16 atoms, 72 k-points, 294-point k-mesh for the density and further k-points of its own for the field's response): 7.8 min on 16 vCPUs (AMD EPYC).", "pydefect, finite-size charge corrections, 17 runs: 2 to 4 s each on 4 vCPUs (AMD EPYC), summing to 38 s.", "Its runs, timed or not, include those on the perfect crystal, and the semilocal search for the defect's structures."]}}